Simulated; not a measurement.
{"formula": "Sc4C2F", "space_group": "R-3m", "property": "electric field gradients and quadrupole couplings", "method": {"name": "r²SCAN", "program": "dft", "known_error": "In our tests on 74 crystals, none a known magnet or with a U, 83 quadrupole couplings lay typically 10% from the measured ones, but small ones can be far off, and in four salts with nearly degenerate d orbitals Fe's Mössbauer splittings were mostly 1.6 to 3 times too large."}, "notes": ["The gradients are for atoms at rest. Vzz is the tensor's principal value of largest size. A coupling is the size of eQVzz/h, for the isotope's tabulated quadrupole moment Q (Stone, IAEA, INDC(NDS)-0833, 2021). A site's number counts its element's sites in the structure's order.", "The gradients are those of the magnetic state, whose order, uneven filling of the orbitals or slight distortion can give a site a gradient or an asymmetry that the structure's symmetry forbids. Where it makes a site's atoms differ, the largest is given. An NQR line leaves out the hyperfine field of that order, which would split it."], "caution": "Some of these results are doubtful; see the notes after them.", "values": {"sites": {"Sc1": {"Vzz_1e21_V_per_m2": -0.92, "asymmetry": 0.0, "Vzz_axis": "along c", "isotope": "45Sc", "quadrupole_coupling_size_MHz": 4.92, "highest_NQR_line_MHz": 1.05}, "Sc2": {"Vzz_1e21_V_per_m2": 4.63, "asymmetry": 0.0, "Vzz_axis": "along c", "isotope": "45Sc", "quadrupole_coupling_size_MHz": 24.6, "highest_NQR_line_MHz": 5.27}, "C": {"Vzz_1e21_V_per_m2": 0.69, "asymmetry": 0.0}, "F": {"Vzz_1e21_V_per_m2": -1.38, "asymmetry": 0.0}}}, "structure": {"cell": {"a": 3.322, "c": 33.041}, "sites": [["Sc", "6c", 0, 0, 0.1213], ["Sc", "6c", 0, 0, 0.2852], ["C", "6c", 0, 0, 0.4146], ["F", "3a", 0, 0, 0]], "relaxed_in": "r²SCAN", "starting_structure": "a calculated one from the Alexandria database"}, "ground_state": {"method": "r²SCAN", "program": "dft", "energy_above_hull_meV_per_atom": 30, "magnetic_order": "antiferromagnetic"}, "notes_on_the_results": {"notes": ["At C and F, a coarser mesh of k-points may change the gradient by up to a quarter, or by 0.04 × 10²¹ V/m² where it is small.", "The remaining notes are on the crystal's structure and ground state.", "Only some starts reach its moments, and DFT often gives such a metal moments that the real one lacks, so this one's may not be real."]}, "run_times": {"this_property": ["r²SCAN single point with electric field gradients, 2 runs (14 atoms, spin-polarised): 33 s (529 k-points) and 44 s (961 k-points) on 16 vCPUs (AMD EPYC)."]}}